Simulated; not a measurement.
{"formula": "In2S3", "space_group": "Imm2", "property": "band gap under pressure", "method": {"name": "r²SCAN+rVV10, from cells of slightly less and more volume with the shape and atoms relaxed, at 0 K", "program": "dft", "known_error": "In our tests of r²SCAN on nine mostly stiff crystals without moments, the gap's dE/d ln V was on average 1.0 eV from the measured one and its dE/dP 7 meV per GPa, though a soft crystal's error per GPa can be many times that."}, "notes": ["The remaining notes are on the crystal's structure and ground state.", "The gap in r²SCAN+rVV10 is typically 20 to 30% too narrow, by our tests."], "caution": "Some of these results are doubtful; see the notes after them.", "values": {"gap_slope_with_pressure_meV_per_GPa": 11.5, "gap_slope_with_log_volume_eV": -0.33, "least_direct_gap_slope_with_log_volume_eV": -0.12, "hydrostatic_bulk_modulus_GPa": 29.0}, "measured": ["Measured on In2S3 (I41/amd): bulk modulus 57 GPa (powder, 300 K, synchrotron X-ray diffraction in a diamond anvil cell).", "Measured on In2S3 (spinel, Fd-3m): pressure slope of the gap 76 meV/GPa (298 K, indirect gap, optical absorption)."], "structure": {"cell": {"a": 3.944, "b": 11.964, "c": 5.482}, "sites": [["In", "4d", 0, 0.1565, 0], ["S", "2a", 0, 0, 0.2718], ["S", "4d", 0, 0.3409, 0.2165]], "relaxed_in": "r²SCAN+rVV10", "starting_structure": "a calculated one from the Alexandria database"}, "ground_state": {"method": "r²SCAN+rVV10", "program": "dft", "energy_above_hull_meV_per_atom": 69, "band_gap_eV": 1.19, "magnetic_order": "none"}, "notes_on_the_results": {"notes": ["With 2% less and more volume (steps of 0.02 in ln V), and the shape and atoms relaxed, the pressure changes by +0.62 and −0.54 GPa, which is a bulk modulus of 29.0 GPa. Each 1% of volume changes a by 0.20%, b by 0.25% and c by 0.55%.", "The r²SCAN+rVV10 gap changes by +8 meV when squeezed and by −5 meV when stretched, so dE/d ln V is −0.33 eV and dE/dP is 11.5 meV per GPa.", "The least direct gap changes by +3 meV when squeezed and by −2 meV when stretched, so its dE/d ln V is −0.12 eV and its dE/dP is 4.1 meV per GPa.", "A slope of under 1 eV in the volume is within the method's error, so even its sign is unsure.", "The remaining notes are on the crystal's structure and ground state.", "The crystal lies 69 meV per atom above another structure of this formula, a measured one (COD 4000813) in space group I4_1/amd."]}, "run_times": {"this_property": ["r²SCAN+rVV10 relaxation in a fixed cell, 8 runs (5 atoms, 320 k-points): from 6 s (1 step) to 12 s (5 steps) on 16 vCPUs, summing to 71 s.", "r²SCAN+rVV10 single point with band energies, 3 runs (5 atoms, bands at 43 k-points): from 5 s (72 k-points) to 8 s (64 k-points) on 4 vCPUs (AMD EPYC), summing to 21 s.", "Together these used 20 vCPU-minutes."]}}